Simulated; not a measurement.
{"formula": "NaSnBr3", "space_group": "Cmc2_1", "property": "relaxed structure and formation energy", "method": {"name": "r²SCAN+rVV10", "program": "dft", "known_error": "On layered crystals in our tests, it missed measured formation enthalpies by 0.08 eV per atom and volumes by 1.9% on average. Its competing phases and elements may have used any of our builds. Put on one zero, their energies agreed within 0.13 meV per atom in nine of ten, but about one magnetic run in fifty ended in another state."}, "notes": ["A learned potential took the relaxation's first steps, and DFT finished it. No distortion of lower symmetry was looked for, except any that an order of spins or orbitals brings, so the crystal may be unstable against one.", "The values with spin–orbit coupling rest on a further run, with no atom moved. All the others leave it out.", "The hull is built from a list of measured and predicted phases of these elements, in the same method. Most of those were relaxed by a learned potential and then loosely by DFT, which in a few left the potential's cell as it was.", "A label such as Br1 counts that element's sites, in the structure's order.", "The formation energy is relative to bcc Na, grey Sn and solid Br₂.", "The gap of a halide in r²SCAN+rVV10 is typically 25 to 35% too narrow, by our tests.", "With spin–orbit coupling a gap in r²SCAN+rVV10 is usually too narrow, so it needn't be nearer the real one than the gap without."], "values": {"formation_energy_eV_per_atom": -1.168, "energy_above_hull_meV_per_atom": 51, "cohesive_energy_eV_per_atom": 2.98, "band_gap_eV": 2.58, "gap_is_direct": false, "least_direct_gap_eV": 2.74, "density_g_per_cm3": 4.01, "volume_Å3_per_atom": 31.58, "magnetic_order": "none", "formation_energy_with_spin_orbit_eV_per_atom": -1.16, "band_gap_with_spin_orbit_eV": 2.45, "least_direct_gap_with_spin_orbit_eV": 2.62, "dimensions_of_bonding": 2, "is_polar": true, "nearest_neighbours_Å": {"Sn–Br": 2.71, "Na–Br": 2.9}, "neighbours": {"Na": "6 Br at 2.90 to 3.08 Å [NaBr₆ octahedron, angles 86 to 95°]", "Sn": "6 Br at 2.71 to 3.28 Å", "Br1": "2 Sn at 2.88 Å and 1 Na at 2.99 Å", "Br2": "3 Na (2 at 3.06 and 1 at 3.08 Å) and 3 Sn (2 at 3.18 and 1 at 3.28 Å)", "Br3": "1 Sn at 2.71 Å and 2 Na at 2.90 Å"}, "shortest_distances_of_other_pairs_Å": {"Na–Sn": 3.96}, "lowest_mixture_of_other_formulas": [{"formula": "SnBr2", "space_group": "Pnma", "share_of_atoms": 0.6, "formation_energy_eV_per_atom": -0.832, "structure_is_from": "the Materials Project"}, {"formula": "NaBr", "space_group": "Fm-3m", "share_of_atoms": 0.4, "formation_energy_eV_per_atom": -1.8, "structure_is_from": "the Materials Project"}], "energy_above_that_mixture_meV_per_atom": 51}, "structure": {"cell": {"a": 4.258, "b": 20.441, "c": 7.256}, "sites": [["Na", "4a", 0, 0.1593, 0], ["Sn", "4a", 0, 0.3528, 0.0038], ["Br", "4a", 0, 0.0739, 0.3354], ["Br", "4a", 0, 0.2488, 0.6587], ["Br", "4a", 0, 0.4162, 0.3319]], "relaxed_in": "r²SCAN+rVV10", "before_relaxation": {"source": "a calculated one from the Alexandria database", "space_group": "Cmc2_1", "cell": {"a": 4.341, "b": 21.498, "c": 7.566}, "sites": [["Na", "4a", 0, 0.1579, 0], ["Sn", "4a", 0, 0.3451, 0.008], ["Br", "4a", 0, 0.0852, 0.3422], ["Br", "4a", 0, 0.25, 0.6616], ["Br", "4a", 0, 0.4092, 0.3227]]}}, "notes_on_the_results": {"notes": ["Through its 6 Br, Na shares a face with 1 Sn, edges with 2 Na and 4 Sn, and corners with 4 Na (Na–Br–Na 132°) and 2 Sn. Through its 6 Br, Sn shares a face with 1 Na, edges with 4 Na and 2 Sn, and corners with 2 Na and 4 Sn (Sn–Br–Sn 134°).", "The strongest bonds, judged by their lengths, form layers, and the shortest contact between those is Br–Br at 3.86 Å.", "Another structure of this formula, one built by analogy in space group Pnma, lies 28 meV per atom below the crystal. That structure has a formation energy of −1.196 eV per atom and 30.7 Å³ per atom, and is listed with 20 atoms in its primitive cell. On its own mesh of k-points, that structure's gap is 3.3 eV in r²SCAN+rVV10.", "No moments survive from a start with parallel spins.", "The band gap is indirect, from a point near k = (0.2, 0, 0) to the zone-boundary point k = (0, 1, 0). The least direct gap lies at Γ. Here k is in the reciprocal axes of the conventional cell."]}, "run_times": {"relaxation_and_ground_state": ["The learned potential PET-MAD, first guess at the structure, which DFT may not use (10 atoms): 12 s on 4 vCPUs (Intel Xeon).", "r²SCAN+rVV10 single point, 2 runs (10 atoms): 8 s (20 k-points) and 20 s (36 k-points, spin-polarised) on 4 vCPUs.", "r²SCAN+rVV10 relaxation (10 atoms, 36 k-points, 9 steps): 21 s on 4 vCPUs (AMD EPYC).", "r²SCAN+rVV10 relaxation (10 atoms, 135 k-points, 2 steps): 4 s on 16 vCPUs (AMD EPYC).", "r²SCAN+rVV10 single point with band energies (10 atoms, 36 k-points, bands at 64 k-points): 14 s on 16 vCPUs (Intel Xeon).", "r²SCAN+rVV10 single point with band energies (10 atoms, 36 k-points, bands at 15 k-points): 12 s on 4 vCPUs (AMD EPYC).", "r²SCAN+rVV10+SOC single point with band energies, 2 runs (10 atoms, 20 k-points): 6 s (bands at 13 k-points) and 9 s (with a search for the band edges over many further k-points) on 16 vCPUs.", "Together these used 14 vCPU-minutes."]}}